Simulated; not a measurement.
{"formula": "Sb7O6F9", "space_group": "Aem2", "property": "orbital make-up of the electronic states", "method": {"name": "r²SCAN+rVV10, with Löwdin's projections of the states", "program": "our DFT code", "known_error": "In our tests on 61 crystals, our DFT code and VASP agreed within 0.05 eV on a centre and 1 point on a share nine times in ten, but another choice of orbitals often changes a share by 10 to 60% of itself, and typically moves a centre by 0.1 eV, or by 0.3 for an early metal's d and 0.7 for a metal's p."}, "notes": ["Our DFT code projects the states on free atoms' orbitals, made orthogonal by Löwdin's method, and our own script averages over energy, so counts and shares are approximate.", "A shell's centre is the mean energy of the middle 80% of its filled states, over all its element's atoms, and its marks are the means around their 10% and 90% points. Its count includes its share of the bonds, so a formally empty shell has one too.", "What a shell has below the lowest energy that is counted, as in the 2s bands of N, O and F, is left out, so its count can be short.", "Energies are from the valence-band top, and states are counted down to −12 eV, or −17 for Sb 5s. A shell may have gaps between its marks, so its centre is a mean and needn't be a level. Weight in a distant band can pull a mark far out, and the centre too.", "The shares of the highest filled and the lowest empty state are means over any states that are degenerate with them. Those within 0.3 eV can differ, since a flatter band nearby can outweigh that state.", "The rest of the states lies in shells that aren't named, such as most elements' outer s, or in no orbital, as between the atoms.", "These states are calculated without spin–orbit coupling, which would split Sb 5p.", "The remaining notes are on the crystal's structure and ground state.", "The gap in r²SCAN+rVV10 is typically 20 to 30% too narrow, by our tests."], "caution": "The crystal's structure or ground state is in some doubt; see the notes after the results.", "values": {"filled_shells": {"Sb 5s": {"electrons_per_atom": 1.6, "centre_eV": -5.87, "lower_mark_eV": -9.4, "upper_mark_eV": -0.8}, "Sb 5p": {"electrons_per_atom": 1.4, "centre_eV": -3.9, "lower_mark_eV": -6.1, "upper_mark_eV": -0.8}, "O 2p": {"electrons_per_atom": 5.0, "centre_eV": -3.08, "lower_mark_eV": -7.0, "upper_mark_eV": -1.0}, "F 2p": {"electrons_per_atom": 5.6, "centre_eV": -4.4, "lower_mark_eV": -6.5, "upper_mark_eV": -2.8}}, "shares_within_0.3_eV_of_the_valence_band_top_percent": {"O 2p": 45, "Sb 5p": 24, "Sb 5s": 23, "F 2p": 5, "the rest": 3}, "shares_within_0.3_eV_of_the_conduction_band_bottom_percent": {"Sb 5p": 75, "O 2p": 6, "F 2p": 4, "Sb 5s": 2, "the rest": 13}, "shares_of_the_highest_filled_state_percent": {"O 2p": 42, "Sb 5s": 27, "Sb 5p": 25, "F 2p": 4, "the rest": 2}, "shares_of_the_lowest_empty_state_percent": {"Sb 5p": 75, "F 2p": 6, "O 2p": 4, "Sb 5s": 1, "the rest": 15}}, "structure": {"cell": {"a": 5.486, "b": 44.205, "c": 5.907}, "sites": [["Sb", "4c", 0.2289, 0.25, 0], ["Sb", "8d", 0.1983, 0.1049, 0.1211], ["Sb", "8d", 0.2042, 0.1745, 0.3849], ["Sb", "8d", 0.2499, 0.0271, 0.474], ["O", "4a", 0, 0, 0.3412], ["O", "4b", 0.5, 0, 0.3417], ["O", "8d", 0.0439, 0.1466, 0.1654], ["O", "8d", 0.0651, 0.0914, 0.4163], ["F", "4c", 0.4349, 0.25, 0.3986], ["F", "8d", 0.1395, 0.2203, 0.7603], ["F", "8d", 0.2563, 0.0446, 0.1569], ["F", "8d", 0.3639, 0.1963, 0.117], ["F", "8d", 0.4734, 0.1457, 0.383]], "relaxed_in": "r²SCAN+rVV10", "starting_structure": "a calculated one from the Materials Project"}, "ground_state": {"method": "r²SCAN+rVV10", "program": "our DFT code", "energy_above_hull_meV_per_atom": 57, "magnetic_order": "none"}, "notes_on_the_results": {"notes": ["The remaining notes are on the crystal's structure and ground state.", "The crystal's relaxation moved far from the starting structure."]}, "run_times": {"this_property": ["Our DFT code, r²SCAN+rVV10 single point with density of states (44 atoms, 5×5×5 k-mesh, 10×10×10 k-mesh for the density of states): 22 min on 16 vCPUs (Intel Xeon)."]}}